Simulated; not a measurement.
{"formula": "Rb3Mn2Br7", "space_group": "I4/mmm", "property": "altermagnetism and spin splitting", "method": {"name": "r²SCAN+U+rVV10 (U = 1.7 eV on Mn)", "program": "dft", "known_error": "Its classing of a given order agreed with a second analysis for all 137 antiferromagnets in our tests, so it is as sure as the calculated order and structure."}, "notes": ["The remaining notes are on the crystal's structure and ground state.", "In our tests on five chlorides and bromides, the gap in r²SCAN with a U was up to 1.5 eV too narrow.", "r²SCAN+U+rVV10 can choose the wrong magnetic order, or give one to a crystal that really has none."], "structure": {"cell": {"a": 5.323, "c": 27.362}, "sites": [["Rb", "2a", 0, 0, 0], ["Rb", "4e", 0, 0, 0.1803], ["Mn", "4e", 0, 0, 0.4001], ["Br", "2b", 0, 0, 0.5], ["Br", "4e", 0, 0, 0.3039], ["Br", "8g", 0, 0.5, 0.0949]], "relaxed_in": "r²SCAN+U+rVV10 (U = 1.7 eV on Mn)", "starting_structure": "a calculated one from the Materials Project"}, "values": {"is_altermagnet": false, "largest_spin_moment_within_a_sphere_μB": 4.5}, "ground_state": {"method": "r²SCAN+U+rVV10", "program": "dft", "energy_above_hull_meV_per_atom": 11, "magnetic_order": "antiferromagnetic"}, "notes_on_the_results": {"notes": ["In the calculated order, spins are opposed in all of the Mn–Mn pairs at 5.32 Å and in all at 5.46 Å. The real crystal's pattern can be another.", "It isn't an altermagnet, since a translation takes one spin's atoms to the other's, which makes the two spins' bands the same at every k-point. None of the orders that were searched is one."]}}